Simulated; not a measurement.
{"formula": "Sr8Ga2Ge", "space_group": "C2/m", "property": "plasma frequency and Fermi velocity", "method": {"name": "r²SCAN", "program": "The DFT code and BoltzTraP2 26.3.1", "known_error": "In our tests on 28 metals, its plasma frequencies missed the measured ones by 13% in the median and were mostly too high, most of all in the magnets Fe and FeSn, at 1.7 and 2.6 times the measured."}, "notes": ["BoltzTraP2 interpolated the bands from 1152 irreducible k-points. The sums over the Fermi surface are at 300 K, without spin–orbit coupling. The plasma frequency is Drude's, unscreened. All electrons are taken to have one mean free path λ, which isn't calculated. Correlations that make electrons heavier are left out.", "These are the figures of the magnetic order that is given, and can change much with that order."], "caution": "The crystal's structure or ground state is in some doubt; see the notes after the results.", "values": {"plasma_frequency_eV": 1.38, "rms_fermi_velocity_1e5_m_per_s": 2.6, "resistivity_times_mean_free_path_1e-16_ohm_m2": 73.1, "lowest_plasma_frequency_eV": 1.25, "highest_plasma_frequency_eV": 1.56, "resistivity_times_mean_free_path_along_best_axis_1e-16_ohm_m2": 60.6, "resistivity_times_mean_free_path_along_worst_axis_1e-16_ohm_m2": 86.1, "spin_polarisation_of_current_percent": 81}, "structure": {"cell": {"a": 20.188, "b": 5.573, "c": 7.758, "beta": 107.32}, "sites": [["Sr", "4i", 0.0938, 0, 0.4339], ["Sr", "4i", 0.1656, 0, 0.9646], ["Sr", "4i", 0.2888, 0, 0.6797], ["Sr", "4i", 0.4668, 0, 0.2002], ["Ga", "4i", 0.3167, 0, 0.293], ["Ge", "2a", 0, 0, 0]], "relaxed_in": "r²SCAN", "starting_structure": "a calculated one from the Alexandria database"}, "ground_state": {"method": "r²SCAN", "program": "dft", "energy_above_hull_meV_per_atom": 50, "magnetic_order": "ferromagnetic"}, "notes_on_the_results": {"notes": ["The plasma frequency is 1.56 eV at 12° from the normal to the bc plane, 1.31 along b and 1.25 at 12° from c, with a root mean square of 1.38.", "The resistivity times λ is 60.6 × 10⁻¹⁶ Ω m² at 12° from the normal to the bc plane, 77.4 along b and 86.1 at 12° from c, with a harmonic mean of 73.1.", "The mean plasma frequency is 1.31 eV for the majority spin and 0.42 eV for the minority spin, which add in squares. In these sums the two spins have 0.39 and 0.01 states per eV and atom, with root-mean-square velocities of 2.52 and 4.50 × 10⁵ m/s. With one relaxation time, the current's spin polarisation is 81%, in favour of the majority spin.", "The remaining notes are on the crystal's structure and ground state.", "DFT often gives a metal weak moments that the real one lacks, so this one's may not be real."]}, "run_times": {"this_property": ["r²SCAN single point with band energies, 7 runs (11 atoms, 243 k-points, spin-polarised): from 39 s (bands at 58 k-points) to 1.7 min (bands at 1,152 k-points) on 16 vCPUs (AMD EPYC), summing to 7.1 min.", "BoltzTraP2, band interpolation and Boltzmann transport, 4 runs (11 atoms, 10 bands): from 3 s (58 irreducible k-points) to 7 s (1,152 irreducible k-points) on 4 vCPUs (AMD EPYC), summing to 17 s.", "Together these used 1.9 vCPU-hours."]}}